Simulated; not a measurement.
{"formula": "Sc2Ni3Rh", "space_group": "R-3m", "property": "plasma frequency and Fermi velocity", "method": {"name": "r²SCAN", "program": "The DFT code and BoltzTraP2 26.3.1", "known_error": "In our tests on 28 metals, its plasma frequencies missed the measured ones by 13% in the median and were mostly too high, most of all in the magnets Fe and FeSn, at 1.7 and 2.6 times the measured."}, "notes": ["BoltzTraP2 interpolated the bands from 288 irreducible k-points. The sums over the Fermi surface are at 300 K, without spin–orbit coupling. The plasma frequency is Drude's, unscreened. All electrons are taken to have one mean free path λ, which isn't calculated. Correlations that make electrons heavier are left out."], "values": {"plasma_frequency_eV": 3.94, "rms_fermi_velocity_1e5_m_per_s": 2.98, "resistivity_times_mean_free_path_1e-16_ohm_m2": 10.5, "lowest_plasma_frequency_eV": 3.92, "highest_plasma_frequency_eV": 3.97, "resistivity_times_mean_free_path_along_best_axis_1e-16_ohm_m2": 10.4, "resistivity_times_mean_free_path_along_worst_axis_1e-16_ohm_m2": 10.8}, "structure": {"cell": {"a": 4.832, "c": 12.543}, "sites": [["Sc", "6c", 0, 0, 0.3781], ["Ni", "9d", 0.5, 0, 0.5], ["Rh", "3a", 0, 0, 0]], "relaxed_in": "r²SCAN", "starting_structure": "a calculated one from the Alexandria database"}, "ground_state": {"method": "r²SCAN", "program": "dft", "energy_above_hull_meV_per_atom": 52, "magnetic_order": "none"}, "notes_on_the_results": {"notes": ["The plasma frequency is 3.92 eV in the ab plane and 3.97 along c, with a root mean square of 3.94. On their own k-mesh, these sums have 0.94 states per eV and atom at the Fermi level.", "The resistivity times λ is 10.4 × 10⁻¹⁶ Ω m² in the ab plane and 10.8 along c, with a harmonic mean of 10.5."]}, "run_times": {"this_property": ["r²SCAN single point with band energies, 3 runs (6 atoms, 8×8×8 k-mesh): from 13 s (bands at 111 k-points) to 18 s (bands at 320 k-points) on 4 vCPUs (AMD EPYC), summing to 45 s.", "BoltzTraP2, band interpolation and Boltzmann transport, 2 runs (6 atoms, 7 bands): 6 s (111 irreducible k-points) and 6 s (288 irreducible k-points) on 4 vCPUs (AMD EPYC).", "Together these used 3.8 vCPU-minutes."]}}